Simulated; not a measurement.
{"formula": "CuAlSe2", "space_group": "I-42d", "property": "Seebeck coefficient against doping and temperature", "of": {"carriers": "holes"}, "method": {"name": "Boltzmann equation at a constant relaxation time, on HSE06's bands with spin–orbit coupling, as our own script fitted them to its levels and r²SCAN's", "program": "The DFT code and BoltzTraP2 26.3.1", "known_error": "In our only tests with gaps over 1 eV in r²SCAN, on three oxides and TiCoSb, whose gaps reach 2.2 eV, it fell short of all 14 measured coefficients, typically by a third."}, "notes": ["BoltzTraP2 interpolated the bands from 151 k-points that symmetry leaves distinct, and misses further points near the edges by about 2 meV.", "Each mass is that of one parabolic band with as many holes and the same conductivity or Seebeck coefficient.", "The values without an axis are for grains of all orientations side by side.", "While one sign of carrier conducts, the coefficient depends on how the relaxation time changes with energy, and not on its length. The second set of values has scattering in proportion to the density of states, which in doped crystals missed measurements by more, nearly always falling short, and sometimes had the wrong sign.", "Doping only moves the Fermi level in the static crystal's bands, which is crude at 10²¹ per cm³. Phonon drag and polarons are left out, and whether the crystal can be so doped or so heated isn't calculated.", "The remaining notes are on the crystal's structure and ground state.", "r²SCAN puts Cu's and Ag's filled d levels too high, so such a compound's gap is typically 0.6 to 1.1 eV too narrow, and can close."], "values": {"net_doping_per_cm3": [1e+18, 1e+19, 1e+20, 1e+21], "seebeck_coefficient_microvolt_per_K": {"300 K": [480, 293, 153, 68], "600 K": [642, 446, 264, 128], "900 K": [728, 530, 338, 171]}, "seebeck_coefficient_with_scattering_by_density_of_states_microvolt_per_K": {"300 K": [363, 178, 60, 19], "600 K": [505, 310, 140, 43], "900 K": [594, 396, 210, 73]}, "seebeck_coefficient_by_axis_microvolt_per_K": {"a": {"300 K": [498, 309, 159, 68], "600 K": [648, 452, 267, 128], "900 K": [730, 532, 340, 172]}, "c": {"300 K": [456, 270, 144, 69], "600 K": [631, 436, 260, 127], "900 K": [724, 526, 335, 171]}}, "conductivity_over_relaxation_time_1e18_per_ohm_m_s": {"300 K": [0.035, 0.34, 3.0, 25], "600 K": [0.029, 0.29, 2.8, 24], "900 K": [0.025, 0.25, 2.4, 22]}, "conductivity_over_relaxation_time_by_axis_1e18_per_ohm_m_s": {"a": {"300 K": [0.03, 0.3, 2.9, 24], "600 K": [0.027, 0.27, 2.6, 23], "900 K": [0.023, 0.23, 2.3, 21]}, "c": {"300 K": [0.047, 0.44, 3.3, 28], "600 K": [0.033, 0.32, 3.0, 26], "900 K": [0.027, 0.27, 2.7, 23]}}, "fermi_level_below_the_valence_band_top_eV": {"300 K": [-0.07, -0.01, 0.08, 0.23], "600 K": [-0.22, -0.1, 0.03, 0.21], "900 K": [-0.41, -0.24, -0.05, 0.17]}, "conductivity_mass_in_electron_masses": {"300 K": [0.79, 0.82, 0.94, 1.1], "600 K": [0.98, 0.98, 1.0, 1.2], "900 K": [1.1, 1.1, 1.2, 1.3]}, "seebeck_mass_in_electron_masses": {"300 K": [0.9, 0.96, 1.4, 2.3], "600 K": [1.6, 1.6, 1.8, 2.4], "900 K": [2.0, 2.1, 2.1, 2.5]}, "highest_power_factor_over_relaxation_time_1e10_W_per_m_K2_s": {"300 K": 12, "600 K": 39, "900 K": 63}, "doping_at_that_power_factor_per_cm3": {"300 K": 1e+21, "600 K": 1e+21, "900 K": 1e+21}, "seebeck_coefficient_at_that_power_factor_microvolt_per_K": {"300 K": 68, "600 K": 128, "900 K": 171}, "with_a_coefficient_of_at_least_100_microvolt_per_K": {"highest_power_factor_over_relaxation_time_1e10_W_per_m_K2_s": {"300 K": 9.9}, "doping_at_that_power_factor_per_cm3": {"300 K": 4e+20}, "seebeck_coefficient_at_that_power_factor_microvolt_per_K": {"300 K": 100}}, "gap_of_these_bands_eV": 2.24}, "structure": {"cell": {"a": 5.595, "c": 11.046}, "sites": [["Cu", "4a", 0, 0, 0], ["Al", "4b", 0, 0, 0.5], ["Se", "8d", 0.2526, 0.25, 0.125]], "relaxed_in": "r²SCAN", "starting_structure": "a measured one from the Crystallography Open Database"}, "ground_state": {"method": "r²SCAN", "program": "dft", "energy_above_hull_meV_per_atom": 0, "magnetic_order": "none"}, "notes_on_the_results": {"notes": ["The bands are r²SCAN's, corrected by a fit to HSE06's own levels at 36 k-points. Near the edges the fit misses a point that is left out of it by about 4 meV, on average.", "The bands have a gap of 2.24 eV, against a gap of 1.48 eV in r²SCAN with spin–orbit coupling.", "Within 0.3 eV of their top, the valence bands have maxima at Γ (one valley), at Γ (one valley, 0.10 eV lower) and at Γ (one valley, 0.28 eV lower).", "The highest power factor is sought among the dopings of 10¹⁷ to 10²¹ per cm³ that give the coefficient the carriers' own sign, and leave the Fermi level within 0.5 eV of the gap. At 300, 600 and 900 K it is still rising at one of those limits. At 300 K its coefficient is under 100 μV/K in size, so the carriers' own conduction of heat would leave a poor thermoelectric."]}, "run_times": {"this_property": ["r²SCAN+SOC single point with band energies, 4 runs (8 atoms, 75 k-points): from 17 s (bands at 41 k-points) to 25 s (bands at 73 k-points) on 16 vCPUs (AMD EPYC), summing to 90 s.", "r²SCAN+SOC single point with band energies, 3 runs (8 atoms, 75 k-points): from 27 s (bands at 3 k-points) to 32 s (bands at 6 k-points) on 4 vCPUs (AMD EPYC), summing to 89 s.", "Gaussian-process model of a hybrid's correction to the bands, 3 runs: 1 to 2 s each on 4 vCPUs, summing to 4 s.", "HSE06+SOC single point with band energies, 2 runs (8 atoms, 3×3×3 k-mesh, light settings): 5.6 min (bands at 12 k-points) and 7.5 min (bands at 18 k-points) on 16 vCPUs.", "BoltzTraP2, band interpolation and Boltzmann transport (8 atoms, 12 bands, 151 irreducible k-points): 10 s on 4 vCPUs (Intel Xeon).", "BoltzTraP2, band interpolation and search for valleys (8 atoms, 12 bands, 151 irreducible k-points): 9 s on 4 vCPUs (Intel Xeon).", "Together these used 4.0 vCPU-hours."]}}